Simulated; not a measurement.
{"formula": "Ni2TiGa", "space_group": "Fm-3m", "property": "relaxed structure and ground state", "method": {"name": "r²SCAN", "program": "VASP 6.6.1", "in_general": "The crystal is relaxed with density functional theory in VASP, a plane-wave PAW code, using r²SCAN, a meta-GGA functional, with spin. DFT starts from a learned potential's guess (PET-MAD or PET-OMat) where that lies near the starting structure, and from the starting structure too where the guess goes far. A few collinear magnetic orders are tried wherever a moment survives, and the relaxation keeps the starting symmetry unless such an order lowers it. All this is at 0 K, for perfectly ordered crystals, without zero-point energy, spin–orbit coupling, a Hubbard U or long-range dispersion forces. VASP gives the energies, forces and stresses, and our own optimiser moves the atoms and the cell, with the stress corrected for the finite cutoff."}, "structure": {"cell": {"a": 5.831}, "sites": [["Ni", "8c", 0.25, 0.25, 0.25], ["Ti", "4a", 0, 0, 0], ["Ga", "4b", 0.5, 0.5, 0.5]], "relaxed_in": "r²SCAN", "starting_structure": "a measured one from the Crystallography Open Database", "before_relaxation": {"space_group": "Fm-3m", "cell": {"a": 5.88}, "sites": [["Ni", "8c", 0.25, 0.25, 0.25], ["Ti", "4a", 0, 0, 0], ["Ga", "4b", 0.5, 0.5, 0.5]]}}, "values": {"volume_Å3_per_atom": 12.39, "density_g_per_cm3": 7.87, "formation_energy_eV_per_atom": -0.553, "cohesive_energy_eV_per_atom": 4.75, "band_gap_eV": 0.0, "magnetic_order": "none"}, "measured": ["Measured at an unlisted temperature: a = 5.880 Å (Dopovidi Akademii Nauk Ukrains'koi RSR, page 1329, 1962; COD 1522461). The relaxed volume is 2.5% smaller."], "notes_on_the_results": {"notes": ["Relaxed Ni₂TiGa: space group Fm-3m, 4 atoms in the primitive cell, 12.39 Å³ per atom, 7.87 g/cm³", "Neighbours: Ni has 4 Ti at 2.52 Å, 4 Ga at 2.52 Å and 6 Ni at 2.92 Å. Ti has 8 Ni at 2.52 Å and 6 Ga at 2.92 Å. Ga has 8 Ni at 2.52 Å and 6 Ti at 2.92 Å.", "Formation energy: −0.553 eV per atom, from ferromagnetic fcc Ni (space group Fm-3m), ω-Ti (space group P6/mmm, lower in r²SCAN than its usual form) and α-Ga (space group Cmce).", "Cohesive energy: 4.75 eV per atom, from free atoms. The elements' own are Ni 4.63, Ti 4.67, Ga 2.84. These all leave out spin–orbit coupling, which usually lowers a free atom's energy more than a bound one's, and so would probably lower the crystal's cohesive energy by up to about 0.07 eV per atom.", "Magnetism: no moments. No lower state came from starting with parallel or opposed spins.", "Band gap (r²SCAN): none, so it is a metal. The density of states at the Fermi level, averaged over about 0.1 eV, is 0.84 per eV per atom."]}, "run_times": {"this_calculation": ["VASP, r²SCAN single point, 10 runs (light settings): from 51 s (4 atoms, 8×8×8 k-mesh) to 8.9 min (8 atoms, 256 k-points, spin-polarised) on 4 vCPUs (AMD EPYC), summing to 41 min.", "The learned potential PET-OMat, finite-difference Hessian to precondition DFT's relaxation, 2 runs (4 atoms): 7 s each on 4 vCPUs (Intel Xeon).", "VASP, r²SCAN relaxation (4 atoms, 7×7×7 k-mesh, 2 steps): 1.7 min on 4 vCPUs (AMD EPYC).", "VASP, r²SCAN relaxation (4 atoms, 13×13×13 k-mesh, 2 steps): 2.3 min on 16 vCPUs (Intel Xeon).", "VASP, r²SCAN single point with band energies (4 atoms, 1,024 k-points, bands at 96 k-points): 3.1 min on 4 vCPUs (AMD EPYC).", "Together these used 3.7 vCPU-hours."]}}